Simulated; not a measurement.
{"material": "amorphous SiO₂/largely crystalline HfO₂ with an oxide layer of 75% Ce and 25% Nb", "family": "dipole layers between amorphous silica and largely crystalline hafnia", "design": {"dopant": "Nb", "codopant": "Ce", "share": 75}, "added_cations_1e14_per_cm2": {"Ce": 5.44, "Nb": 1.81}, "method": "Learned potentials made this structure. NEP89 quenched the two films, and PET-MAD relaxed them, and then, with every mass set to 25 u, melted the middle of the stack at 5000 K, held it at 3200 K for 4.5 ps, cooled it to 1400 K in 9 ps and then to 100 K, and relaxed it. r²SCAN at 500 eV (PAW, Γ point, dipole correction) then relaxed it for up to 12 steps, towards 0.12 eV/Å. Atoms tagged 0 stayed where the potentials put them, and those tagged 2 moved as one body. The undoped stacks' and crystalline oxides' values were calculated beforehand in the DFT code, with the same PAW files. A threshold shift is the vacuum step of a blank, which is the same stack with a layer of HfO₂, less this stack's.", "check_against_measurements": "This method missed its check: for six elements, differences between mean shifts were 0.32 V off, where 0.25 was allowed and predicting no change gives 0.44. That supports a large change's direction, and not its size. The other quantities are unchecked. No measured shift was compared for Ce. No measured shift was compared for Nb.", "limits": "There is no silicon channel, gate metal or fixed charge, and the layer was put at the interface by hand. The potentials have no explicit long-range electrostatics. PET-MAD's energies favour large dipoles more than r²SCAN's do, so it probably exaggerates differences between layers. The slab's free faces can set its gap. The melt's height is fixed by an assumed volume for each oxide, which the added thickness mostly repeats.", "note": "This is one small glass. Its step scatters from glass to glass by 0.6 to 1.2 V, depending on the layer, so only the mean of many is a prediction. A state's shares are as the DFT code divides it among the atoms, and another division would give other shares.", "zero_of_the_shifts": "The blank only adds HfO₂ to HfO₂, which should shift nothing, yet its vacuum step lies 0.26 ± 0.05 V from that of the stack with no layer, for an unknown cause. So the zero of these shifts is unsure by about that much, and those from the blank were mostly more negative than the measured ones.", "threshold_shift_of_all_cells_V": {"mean": -0.548, "standard_error": 0.058, "cells": 121, "mean_from_the_stack_with_no_layer": -0.285}, "r2SCAN": {"vacuum_step_hafnia_less_silica_eV": -0.867, "slab_gap_eV": 0.957, "highest_filled_state_shares": {"O": 0.94, "Si": 0.0, "Hf": 0.03, "Nb": 0.0, "Ce": 0.03}, "lowest_empty_state_shares": {"O": 0.03, "Si": 0.0, "Hf": 0.0, "Nb": 0.0, "Ce": 0.96}, "threshold_shift_V": 0.093, "largest_force_left_eV_per_angstrom": 0.822, "dopants": {"Ce": {"effective_coordination_number": 5.08, "oxygen_bond_angstrom": 2.206, "share_of_its_oxygens_on_Si": 0.43, "share_of_its_oxygens_on_Hf": 0.54}, "Nb": {"effective_coordination_number": 5.38, "oxygen_bond_angstrom": 1.977, "share_of_its_oxygens_on_Si": 0.0, "share_of_its_oxygens_on_Hf": 0.92}}, "Si_O_Si_bridges": 41, "oxygens_on_one_Si": 15, "O_O_bonds": 0}, "structure_from_the_learned_potentials": {"cell_angstrom": [10.5, 10.5, 30.0], "elements": "O O O O O O Si O O O O Si O Si O O O O O O Si Si O O O Si O O Si Si O O Si O O O Si Si O O O Si O Si O Si O O O O O Si Si Si O O Si Si O Si O Si O Si O O O Si O O O Si O O O Hf O O O Hf Hf Hf O O O Hf Hf O O O O O O O O O O O Hf O O Hf O Hf O Hf O O Hf Hf O O Hf O O Hf Hf Hf O O O O O Hf Hf Hf O O O O O O Hf O O O Hf Hf O O Hf Hf O O Nb O Ce O O O Ce O O O O O O Ce Ce O Ce Ce O O Nb O O O O", "tags": "1000110101101101010001000110101111010011010010111001100011011011001000101211222212112122121222211111122121122121211221122221211112122112111222121111111111111111111111111", "positions_angstrom": [[8.534, 7.356, 12.727], [0.661, 9.747, 8.376], [6.392, 0.08, 6.111], [7.056, 6.276, 8.001], [7.328, 9.02, 20.796], [6.736, 4.33, 9.958], [3.548, 4.322, 8.623], [5.915, 9.065, 15.694], [1.014, 5.761, 5.753], [1.438, 9.634, 10.904], [3.901, 1.356, 20.871], [2.032, 4.522, 6.052], [5.908, 7.827, 13.357], [7.072, 9.382, 10.114], [0.21, 8.219, 6.258], [8.782, 2.17, 9.696], [8.786, 9.761, 7.101], [3.427, 5.504, 9.742], [6.623, 9.384, 8.526], [3.448, 2.837, 9.27], [7.683, 5.137, 8.932], [5.09, 8.079, 14.752], [4.848, 4.446, 7.654], [6.923, 8.059, 6.176], [3.56, 4.6, 5.4], [2.638, 6.816, 10.402], [6.698, 5.524, 12.245], [0.083, 6.417, 8.165], [1.927, 9.499, 9.374], [8.781, 2.547, 8.126], [8.658, 9.572, 10.282], [3.245, 7.309, 11.802], [2.681, 9.204, 15.822], [3.66, 9.031, 14.463], [0.452, 0.403, 5.998], [9.843, 8.981, 14.123], [10.4, 6.648, 6.555], [6.131, 1.59, 6.679], [2.674, 8.053, 9.268], [1.022, 6.448, 10.549], [1.228, 3.154, 5.603], [9.698, 7.351, 13.904], [7.602, 1.926, 7.238], [0.953, 1.858, 6.564], [1.459, 10.22, 15.575], [5.069, 4.354, 6.047], [8.789, 5.935, 9.89], [5.631, 0.458, 13.298], [6.391, 2.713, 12.011], [2.431, 1.623, 7.174], [10.278, 2.245, 7.618], [9.731, 3.074, 10.699], [6.673, 1.087, 12.258], [3.51, 1.493, 8.366], [5.62, 2.829, 5.727], [5.017, 1.381, 7.832], [10.397, 5.754, 9.627], [7.096, 4.098, 11.551], [8.871, 6.285, 6.068], [6.958, 7.146, 12.301], [0.132, 2.083, 11.546], [7.275, 6.494, 6.41], [9.173, 6.547, 15.207], [10.34, 9.928, 15.393], [2.263, 4.556, 7.664], [8.531, 4.134, 7.994], [6.27, 0.134, 10.876], [10.399, 9.663, 6.931], [6.222, 5.468, 5.655], [3.064, 0.186, 9.175], [8.722, 3.849, 11.743], [7.186, 9.444, 6.99], [5.811, 4.108, 19.649], [3.967, 10.166, 24.587], [7.367, 6.545, 20.922], [9.033, 7.741, 20.496], [9.204, 2.52, 22.586], [7.464, 7.726, 24.542], [7.469, 10.169, 24.59], [5.715, 3.768, 24.17], [5.645, 2.301, 20.291], [7.466, 1.109, 23.065], [3.051, 4.178, 16.725], [7.388, 1.315, 20.791], [3.965, 2.474, 24.537], [7.672, 10.36, 19.15], [3.97, 6.354, 23.064], [9.217, 10.49, 22.776], [4.4, 6.711, 15.23], [3.964, 4.917, 24.595], [9.339, 9.309, 19.318], [2.21, 2.514, 22.585], [0.47, 4.913, 24.6], [9.212, 7.768, 22.584], [5.719, 10.491, 22.773], [0.76, 4.373, 14.581], [0.464, 7.049, 20.862], [2.03, 7.74, 16.117], [9.65, 4.78, 15.966], [3.006, 3.892, 19.506], [5.288, 1.288, 18.58], [5.719, 9.019, 24.162], [5.712, 2.517, 22.582], [2.08, 2.392, 20.462], [7.465, 4.918, 24.599], [9.35, 2.494, 20.372], [0.487, 3.416, 19.567], [0.46, 2.471, 24.54], [9.214, 3.768, 24.174], [7.522, 5.228, 18.99], [5.718, 5.238, 22.78], [5.762, 9.372, 18.939], [7.466, 6.357, 23.07], [4.126, 6.579, 20.878], [5.955, 6.759, 18.877], [2.22, 9.016, 24.163], [0.47, 6.351, 23.067], [1.442, 3.478, 17.747], [4.017, 4.189, 14.215], [2.226, 7.763, 22.578], [7.459, 2.475, 24.543], [3.974, 7.724, 24.535], [9.218, 5.241, 22.787], [5.547, 0.392, 16.478], [3.966, 1.105, 23.062], [2.406, 7.722, 20.472], [1.903, 9.177, 19.17], [3.66, 9.785, 17.032], [2.301, 1.464, 18.697], [0.475, 7.722, 24.534], [10.5, 2.777, 16.659], [2.218, 5.236, 22.777], [9.217, 9.02, 24.168], [4.014, 9.071, 20.611], [8.36, 4.133, 20.352], [0.468, 10.163, 24.593], [8.377, 2.051, 16.646], [3.576, 10.373, 19.017], [0.439, 1.302, 21.023], [2.215, 10.488, 22.774], [0.466, 1.103, 23.067], [2.216, 3.767, 24.17], [8.747, 1.649, 18.674], [5.719, 7.766, 22.578], [4.682, 3.414, 15.755], [0.595, 5.313, 17.282], [3.911, 9.894, 12.117], [4.004, 1.698, 15.964], [6.438, 2.205, 15.9], [0.113, 4.142, 9.851], [0.494, 7.578, 17.832], [2.42, 6.65, 18.771], [7.439, 0.22, 17.169], [9.458, 0.783, 15.439], [5.557, 4.567, 17.0], [9.004, 6.633, 18.787], [10.024, 8.979, 16.678], [4.188, 5.369, 18.505], [10.367, 2.425, 13.864], [8.26, 0.892, 12.556], [10.015, 10.22, 11.811], [2.484, 5.9, 14.387], [6.654, 7.983, 10.91], [0.7, 6.864, 13.542], [5.733, 7.989, 20.362], [3.088, 0.966, 12.262], [8.283, 4.173, 17.394], [0.549, 0.545, 13.445], [8.707, 3.314, 14.875]]}, "structure_after_r2SCAN": {"cell_angstrom": [10.5, 10.5, 30.0], "elements": "O O O O O O Si O O O O Si O Si O O O O O O Si Si O O O Si O O Si Si O O Si O O O Si Si O O O Si O Si O Si O O O O O Si Si Si O O Si Si O Si O Si O Si O O O Si O O O Si O O O Hf O O O Hf Hf Hf O O O Hf Hf O O O O O O O O O O O Hf O O Hf O Hf O Hf O O Hf Hf O O Hf O O Hf Hf Hf O O O O O Hf Hf Hf O O O O O O Hf O O O Hf Hf O O Hf Hf O O Nb O Ce O O O Ce O O O O O O Ce Ce O Ce Ce O O Nb O O O O", "tags": "1000110101101101010001000110101111010011010010111001100011011011001000101211222212112122121222211111122121122121211221122221211112122112111222121111111111111111111111111", "positions_angstrom": [[8.468, 7.32, 12.46], [0.661, 9.747, 8.376], [6.392, 0.08, 6.111], [7.056, 6.276, 8.001], [7.362, 9.213, 20.448], [6.652, 4.312, 9.846], [3.548, 4.322, 8.623], [6.102, 9.133, 15.288], [1.014, 5.761, 5.753], [1.386, 9.921, 10.928], [3.975, 1.582, 20.569], [2.032, 4.522, 6.052], [5.89, 7.851, 13.061], [6.908, 9.342, 10.12], [0.21, 8.219, 6.258], [8.82, 2.127, 9.7], [8.786, 9.761, 7.101], [3.4, 5.498, 9.733], [6.623, 9.384, 8.526], [3.448, 2.837, 9.27], [7.683, 5.137, 8.932], [5.179, 8.166, 14.461], [4.848, 4.446, 7.654], [6.923, 8.059, 6.176], [3.56, 4.6, 5.4], [2.559, 6.709, 10.474], [6.541, 5.48, 12.134], [0.083, 6.417, 8.165], [1.902, 9.545, 9.436], [8.781, 2.547, 8.126], [8.494, 9.606, 10.303], [3.099, 6.868, 11.981], [2.853, 9.32, 15.711], [3.704, 9.133, 14.24], [0.452, 0.403, 5.998], [9.626, 9.11, 13.82], [10.4, 6.648, 6.555], [6.131, 1.59, 6.679], [2.618, 8.087, 9.525], [0.947, 6.414, 10.566], [1.228, 3.154, 5.603], [9.567, 7.458, 13.687], [7.602, 1.926, 7.238], [0.953, 1.858, 6.564], [1.648, 10.359, 15.434], [5.069, 4.354, 6.047], [8.764, 5.929, 9.889], [5.432, 0.69, 13.425], [6.17, 2.671, 11.819], [2.431, 1.623, 7.174], [10.278, 2.245, 7.618], [9.644, 3.081, 10.786], [6.43, 1.075, 12.2], [3.51, 1.493, 8.366], [5.62, 2.829, 5.727], [5.017, 1.381, 7.832], [10.358, 5.72, 9.616], [6.925, 4.058, 11.446], [8.871, 6.285, 6.068], [6.893, 7.077, 12.077], [-0.004, 2.116, 11.731], [7.275, 6.494, 6.41], [8.982, 6.609, 14.937], [10.559, 10.024, 14.942], [2.263, 4.556, 7.664], [8.531, 4.134, 7.994], [6.038, 0.017, 10.936], [10.399, 9.663, 6.931], [6.222, 5.468, 5.655], [3.064, 0.186, 9.175], [8.528, 3.851, 11.66], [7.186, 9.444, 6.99], [5.663, 4.45, 19.491], [3.971, 10.328, 24.254], [7.357, 6.703, 20.609], [8.982, 7.876, 20.12], [9.208, 2.682, 22.252], [7.467, 7.888, 24.208], [7.473, 10.331, 24.256], [5.718, 3.929, 23.836], [5.764, 2.595, 20.057], [7.47, 1.271, 22.731], [3.258, 4.336, 16.625], [7.455, 1.43, 20.466], [3.969, 2.635, 24.203], [7.616, 10.534, 18.714], [3.974, 6.516, 22.73], [9.22, 10.652, 22.442], [4.517, 6.863, 15.078], [3.968, 5.079, 24.262], [9.249, 9.369, 18.798], [2.214, 2.675, 22.251], [0.474, 5.075, 24.266], [9.215, 7.929, 22.25], [5.722, 10.652, 22.439], [1.098, 4.533, 14.338], [0.459, 7.372, 20.433], [2.22, 7.869, 15.988], [9.765, 4.914, 15.609], [2.874, 4.157, 19.32], [5.442, 1.582, 18.404], [5.723, 9.181, 23.828], [5.716, 2.679, 22.248], [2.099, 2.5, 20.138], [7.468, 5.08, 24.266], [9.332, 2.584, 20.005], [0.446, 3.537, 19.255], [0.464, 2.633, 24.206], [9.217, 3.93, 23.84], [7.422, 5.328, 18.465], [5.722, 5.4, 22.446], [5.769, 9.57, 18.629], [7.47, 6.519, 22.736], [4.117, 6.82, 20.557], [5.957, 7.006, 18.566], [2.224, 9.178, 23.829], [0.474, 6.513, 22.733], [1.537, 3.755, 17.551], [4.274, 4.429, 14.081], [2.23, 7.924, 22.244], [7.463, 2.637, 24.209], [3.977, 7.886, 24.202], [9.222, 5.403, 22.454], [5.674, 0.609, 15.539], [3.97, 1.266, 22.728], [2.431, 8.035, 20.153], [2.055, 9.406, 18.744], [3.952, 10.036, 16.674], [2.461, 1.698, 18.353], [0.479, 7.884, 24.2], [10.769, 2.896, 16.331], [2.222, 5.397, 22.443], [9.221, 9.182, 23.834], [4.079, 9.33, 20.325], [8.12, 4.078, 19.815], [0.472, 10.324, 24.259], [8.516, 2.164, 16.243], [3.836, 10.652, 18.683], [0.451, 1.42, 20.686], [2.218, 10.649, 22.44], [0.469, 1.265, 22.733], [2.22, 3.929, 23.836], [8.835, 1.716, 18.261], [5.723, 7.928, 22.244], [4.897, 3.68, 15.607], [0.661, 5.508, 16.928], [3.097, 10.669, 12.514], [4.135, 1.958, 15.633], [6.612, 2.528, 15.4], [0.064, 4.115, 9.923], [0.51, 7.763, 17.595], [2.369, 6.839, 18.556], [7.352, 0.475, 16.69], [9.706, 0.886, 15.118], [5.85, 4.809, 16.908], [8.955, 6.689, 18.443], [10.237, 9.018, 16.192], [4.162, 5.613, 18.358], [11.131, 2.481, 14.015], [7.985, 0.838, 12.506], [9.733, 10.34, 11.774], [2.646, 6.178, 14.047], [6.583, 7.843, 10.663], [0.616, 7.063, 13.491], [5.76, 8.183, 20.069], [2.724, 1.941, 12.798], [8.447, 4.222, 16.953], [0.824, 0.218, 13.337], [9.18, 3.346, 14.466]]}, "run_times": ["melt and quench of 2 cells with the learned potential PET-MAD, 64 runs (169 atoms): 2,095 to 5,695 s each on 4 vCPUs (AMD EPYC, Intel Xeon).", "r²SCAN relaxation, 127 runs (169 atoms): 546 to 6,864 s each on 16 vCPUs (AMD EPYC, Intel Xeon).", "HSE06 single point, 4 runs (169 atoms): 672 to 1,962 s each on 16 vCPUs (AMD EPYC, Intel Xeon).", "r²SCAN relaxation, with no result as it passed its time limit: 21,604 s on 16 vCPUs (Intel Xeon)."]}